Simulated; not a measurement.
{"formula": "Yb", "space_group": "Fm-3m", "property": "relaxed structure and ground state", "method": {"name": "r²SCAN+D4", "program": "dft", "in_general": "The crystal is relaxed with density functional theory in a plane-wave PAW code, using r²SCAN+D4, with spin. That is r²SCAN, a meta-GGA functional, with the D4 correction for dispersion forces. DFT starts from a learned potential's guess (PET-MAD or PET-OMat) where that lies near the starting structure, and from the starting structure too where the guess goes far. A few collinear magnetic orders are tried wherever a moment survives, and the relaxation keeps the starting symmetry unless such an order lowers it. All this is at 0 K, for perfectly ordered crystals, without zero-point energy, spin–orbit coupling or a Hubbard U. D4 adds an attraction between pairs of atoms, whose strength goes by their elements, their numbers of neighbours and their estimated charges, and a term for triples. For many elements the pairs' strength can change abruptly with the number of neighbours, which put steps of up to 40 meV per atom in the energies of their measured crystals as we scaled the cells. Such steps turned up with Be, Na, Mg, K, Ca, Cr, Mn, Fe, Co, Ni, Rb, Sr, Tc, Ru, Pd, In, Sn, Cs, Ba, Eu, Re, Os, Tl and Pb, though seldom with some of them. Smaller ones, of up to about 7 meV per atom, also turned up with some of the other elements, most often Mo and W.", "caveats": ["r²SCAN binds trivalent Yb too weakly, by about 0.6 eV for each Yb atom beyond its usual error, and divalent YbCl₂ by 0.4, in our tests against measurement. It also puts Yb's filled 4f levels too high, which narrows the gap of a compound of divalent Yb or closes it."]}, "notes": ["r²SCAN binds trivalent Yb too weakly, by about 0.6 eV for each Yb atom beyond its usual error, and divalent YbCl₂ by 0.4, in our tests against measurement. It also puts Yb's filled 4f levels too high, which narrows the gap of a compound of divalent Yb or closes it."], "values": {"volume_Å3_per_atom": 34.68, "density_g_per_cm3": 8.29, "formation_energy_eV_per_atom": 0.0, "band_gap_eV": 0.0, "magnetic_order": "none"}, "structure": {"cell": {"a": 5.177}, "sites": [["Yb", "4a", 0, 0, 0]], "relaxed_in": "r²SCAN+D4", "starting_structure": "a measured one from the Crystallography Open Database", "before_relaxation": {"space_group": "Fm-3m", "cell": {"a": 5.486}, "sites": [["Yb", "4a", 0, 0, 0]]}}, "measured": ["Measured at an unlisted temperature: a = 5.486 Å (Spedding et al., Acta Crystallographica, 1956; COD 9010997). The relaxed volume is 16.0% smaller."], "notes_on_the_results": {"notes": ["Relaxed Yb: space group Fm-3m, 1 atom in the primitive cell, 34.68 Å³ per atom, 8.29 g/cm³", "Neighbours: Yb has 12 Yb at 3.66 Å [cuboctahedron].", "Formation energy: 0.000 eV per atom, from fcc Yb (space group Fm-3m).", "Magnetism: no moments. No lower state came from starting with parallel spins.", "Band gap (r²SCAN+D4): none, or under 0.05 eV, as the valence and conduction bands touch or nearly do. They are at most 0.03 eV apart, and the search goes no further. The density of states at the Fermi level, averaged over about 0.1 eV, is 0.72 per eV per atom."]}, "run_times": {"this_calculation": ["r²SCAN+D4 single point, 4 runs (1 atom): from 3 s (12×12×12 k-mesh, light settings) to 8 s (12×12×12 k-mesh, spin-polarised, light settings) on 4 vCPUs (AMD EPYC), summing to 20 s.", "r²SCAN+D4 relaxation, 3 runs (1 atom): from 4 s (8×8×8 k-mesh, 4 steps) to 67 s (2,000 k-points, spin-polarised, 9 steps) on 4 vCPUs (AMD EPYC), summing to 88 s.", "r²SCAN+D4 single point with band energies (1 atom, 11×11×11 k-mesh, bands at 201 k-points): 4 s on 4 vCPUs (AMD EPYC).", "Together these used 7.5 vCPU-minutes."]}}